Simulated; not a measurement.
{"formula": "Ni6MnO8", "space_group": "Fm-3m", "property": "dielectric response", "method": {"name": "r²SCAN+U (U = 2.4 eV on Ni and 1.7 eV on Mn) finite displacements for the vibrations and the Born charges, by forces and Berry phases, and HSE06 perturbation theory for the electronic permittivity, at 0 K, in its magnetic order and averaged over that order's domains", "program": "dft", "known_error": "In our tests of this method on magnetic insulators in which HSE06 gave a value, most of them with a U, the electronic permittivity was typically 5% from the measured one (12 crystals, whose mean errors reached 10%), and the static one typically 7% (15, many measured at room temperature, whose mean errors reached 21%)."}, "notes": ["Perturbation theory here doesn't take r²SCAN with spin, so the electronic permittivity is HSE06's, on the same structure.", "The indices and the reflectance, at normal incidence, hold well below the gap and above the vibrations, and the polarisability is by Clausius and Mossotti's relation.", "Tensors have x along a and y in the plane of a and b, and a Born tensor is that of the atom at its site's listed position, with a row for each direction of the field. An element's sites are numbered in the structure's order.", "The listed frequencies are harmonic, at Γ and transverse, with each degenerate set given once. Stability away from Γ wasn't calculated.", "The remaining notes are on the crystal's structure and ground state.", "In our tests on oxides, the gap in r²SCAN with a U missed measured ones by 0.5 eV on average, and was about as often too wide as too narrow.", "r²SCAN+U can choose the wrong magnetic order, or give one to a crystal that really has none."], "caution": "The crystal's structure or ground state is in some doubt; see the notes after the results.", "structure": {"cell": {"a": 8.333}, "sites": [["Ni", "24d", 0, 0.25, 0.25], ["Mn", "4a", 0, 0, 0], ["O", "8c", 0.25, 0.25, 0.25], ["O", "24e", 0.2287, 0, 0]], "relaxed_in": "r²SCAN+U (U = 2.4 eV on Ni and 1.7 eV on Mn)", "starting_structure": "a measured one from the Crystallography Open Database"}, "values": {"static_permittivity": 10.6, "electronic_permittivity": 5.0, "ionic_permittivity": 5.61, "refractive_index": 2.24, "principal_refractive_indices": [2.237, 2.237, 2.237], "birefringence": 0.0, "reflectance_below_the_gap": 0.146, "electronic_polarisability_Å3_per_formula_unit": 19.7, "static_permittivity_tensor": [[10.6, 0, 0], [0, 10.6, 0], [0, 0, 10.6]], "electronic_permittivity_tensor": [[5.0, 0, 0], [0, 5.0, 0], [0, 0, 5.0]], "born_charges_e": [{"site": "Ni", "mean": 2.15, "tensor": [[2.23, 0, 0], [0, 2.12, 0.79], [0, 0.79, 2.12]]}, {"site": "Mn", "mean": 3.53}, {"site": "O1", "mean": -2.15}, {"site": "O2", "mean": -2.03, "tensor": [[-2.16, 0, 0], [0, -1.96, 0], [0, 0, -1.96]]}], "infrared_active_frequencies_cm-1": [207, 243, 325, 423, 487, 562], "permittivity_that_each_adds": [0.06, 0.1, 1.67, 2.78, 0.35, 0.67], "other_optical_frequencies_cm-1": [155, 212, 213, 334, 336, 369, 445, 487, 564, 598], "highest_polar_longitudinal_frequency_cm-1": 651}, "ground_state": {"method": "r²SCAN+U", "program": "dft", "energy_above_hull_meV_per_atom": 1, "magnetic_order": "ferrimagnetic", "kind_of_order_is_decided_in_this_method": false}, "notes_on_the_results": {"notes": ["Of the 5.61 that the ions add to the mean permittivity, 2.78 comes from the vibration at 423 cm⁻¹ (kinetic energy 83% O and 14% Ni), 1.67 from that at 325 cm⁻¹ (63% Ni, 20% O and 16% Mn) and 0.67 from that at 562 cm⁻¹ (68% O and 29% Mn). The polar vibrations' mean frequency, weighted by what each adds and taken over inverse squares, is 390 cm⁻¹.", "The lowest optical vibration's kinetic energy is 95% Ni, and the highest one's 100% O.", "The structure's symmetry forbids piezoelectricity.", "For comparison, the crystal was relaxed again and calculated wholly in PBEsol, with a U of 3.9 eV on Mn and 6.2 eV on Ni. Its volume there is the same. That gives a mean electronic permittivity of 5.64 and a static one of 11.3, with the lowest vibration at 152 cm⁻¹. That relaxation, and any run in PBEsol with phonons or Berry phases, count in this record's times, but not in its values.", "The remaining notes are on the crystal's structure and ground state.", "The magnetic order is undecided, since most of the net moment is that of Mn spins, alone or in chains or layers, on which the other spins' couplings largely cancel, and no order was obtained that differs only in that these alternate.", "In its magnetic order, a distortion strains the crystal by up to 0.3%, which is averaged out in the structure that is given."]}, "run_times": {"this_property": ["r²SCAN+U finite-difference Γ-point phonons with their ground state (15 atoms, 5×5×5 k-mesh, spin-polarised): 5.2 min on 16 vCPUs (Intel Xeon).", "r²SCAN+U single point with Berry-phase polarisation, 8 runs (15 atoms, 5×5×5 k-mesh, spin-polarised): 59 s to 2.4 min each on 4 vCPUs (AMD EPYC), summing to 17 min.", "r²SCAN+U single point with Berry-phase polarisation, 4 runs (15 atoms, 5×5×5 k-mesh, spin-polarised): 55 to 74 s each on 16 vCPUs (AMD EPYC), summing to 4.4 min.", "HSE06 single point (15 atoms, 3×3×3 k-mesh, spin-polarised): 15 s on 16 vCPUs (AMD EPYC).", "HSE06 DFPT permittivity and Born charges with their ground state (15 atoms, 3×3×3 k-mesh, spin-polarised): 2.6 min on 16 vCPUs (AMD EPYC).", "PBEsol+U single point, 2 runs (15 atoms, spin-polarised): 8 s (4×4×4 k-mesh) and 14 s (7×7×7 k-mesh) on 4 vCPUs (AMD EPYC).", "PBEsol+U relaxation (15 atoms, 4×4×4 k-mesh, spin-polarised, 4 steps): 11 s on 4 vCPUs (AMD EPYC).", "PBEsol+U single point with band energies, 2 runs (15 atoms, 7×7×7 k-mesh, spin-polarised): 13 s (bands at 61 k-points) and 18 s (bands at 63 k-points) on 16 vCPUs (AMD EPYC).", "PBEsol+U single point with band energies, 2 runs (15 atoms, 7×7×7 k-mesh, spin-polarised): 19 s (bands at 15 k-points) and 22 s (bands at 26 k-points) on 4 vCPUs (AMD EPYC).", "PBEsol+U DFPT Γ-point phonons, permittivity and Born charges with their ground state (15 atoms, 5×5×5 k-mesh, 6×6×6 k-mesh for the field's response in a reduced basis, spin-polarised): 3.0 min on 16 vCPUs (AMD EPYC).", "Together these used 5.4 vCPU-hours."]}}